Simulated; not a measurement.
{"kind": "the pinning of a ferroelectric domain wall by a point defect", "material": "BaTiO₃", "phase": "the tetragonal perovskite (P4mm), whose non-polar parent is cubic", "condition": "a bulk crystal with a and b held at SrTiO₃'s measured lattice constant (doi:10.1007/s002690000103) and c relaxed, as in an epitaxial film", "wall": "180° wall on (100)", "defect": "a vacancy of Ba, with a charge of −2", "site": "at (0, 0, 0) of the non-polar parent's cell", "method": "Plane-wave PAW DFT at 0 K, with no applied field and no zero-point energy, in our DFT code, whose builds are named with the runs below. The main method is r²SCAN+rVV10, on whose forces the structures were relaxed. The periodic cell has 180 sites and two walls, and is 35 Å long. Its vectors are held at the clean cell's, midway through a step. The defect repeats every 7.8 Å along the wall, one to 65 Å², and every energy is for that area. A uniform background balances its charge, with no correction. Its images make a charged sheet, whose field can attract a wall that is more polarisable than a domain. One wall was put at 4 places, 3.9 Å apart. At each, the defect began on its own site, wherever the switching had carried that, and its diffusion wasn't searched. Deep in a domain the defect lies 11.7 Å or more from either wall. Each time DFT relaxed it, the learned potential PET-MAD then relaxed 11 shaken copies, and DFT tried the lowest other forms that it found, and those from the wall's other places, if any. A wall's stated distance leaves out any slide or lean of under a fifth of a step. At its lowest place, the host's moves and any empty site count from a clean cell whose wall lies only about there, which can shift them by 0.1 Å or more. A climbing elastic band joins each place to the next. It began on the clean wall's path, and on another too where PET-MAD found a lower one from other orders of the moving rows. The wall was held flat, so that all the rows of atoms in one plane reverse together, and PET-MAD proposed the band's steps. A wall that moves row by row meets lower barriers. The values in r²SCAN, PBEsol, LDA and HSE06 are single points on the main method's structures, which tend to agree better than separate relaxations would. In one test such points' barriers in the LDA and HSE06 changed by 15 mJ/m² with the cell's length, or about a fifth of a typical 180° wall's. Our DFT code's energies are on a shifted 3×3×1 k-mesh, where the relaxations and the images of the bands had 2×2×1, at a cutoff of 540 eV (510 in HSE06). Its search for lower electronic states was on for each of those points, which were closed shells, without spin.", "numerical_checks": "For 55 cases in AlN, GaN and ZnO, a cell of 1.5 or 2 times the area, with longer columns, changed 54 bindings by 0.012 eV on average (7% of their mean size, and 0.15 eV at most, though some under 0.04 eV rose by half or more), and one by 0.22 eV, or 46% (GaN's N vacancy with a charge of +3, which took another form in the wider cell). But the barrier through the defect, less the clean wall's, fell in 46 of the 47 that have one, on average by about 100% of its mean size, and in nine enough to change its sign. For three defects in PbTiO₃, at 2.25 times the area, those two changes were 27% and 87%. For six at HfO₂'s Pbca wall, at twice the area, they were 7% and 104%, and for a charged vacancy the second changed sign. At another of HfO₂'s (010) walls three bindings fell by 8 to 38%, most for a charged vacancy that had held the wall partway through a step. So barriers, and such bindings, hold only for the cell that is named. Other walls of fluorites, and the niobates, hadn't been compared so. In 16 cases VASP's bindings on the same structures differed by 4% on average. Three times as many shaken copies changed none of 15 defects in AlN, HfO₂ and PbTiO₃ by over 1 meV, but shakes can miss a lower form altogether. Only fluorites can have had such starts, and the method says if they did. ", "series": ["The 180° wall on (100), in BaTiO₃, a bulk crystal with a and b held at SrTiO₃'s measured lattice constant (doi:10.1007/s002690000103) and c relaxed, as in an epitaxial film, with a defect at (0, 0, 0) of the non-polar parent's cell, in a supercell of 180 sites, changing the defect"], "lab_check": "No measured barrier or binding energy was found, nor any directly measured wall energy, so those are unchecked. The check on walls' widths was missed. In the main method PbTiO₃'s 90° wall has a width 2ξ of 3.5 Å, against 10 to 15 Å imaged at room temperature (65 to 77% less), and its energy of 70 mJ/m² is 40% above an estimate from those images (both as quoted in arXiv:cond-mat/0109257). Its 180° wall on SrTiO₃'s lattice goes from −90% to +90% in 1.4 cells, against 2 to 3 (arXiv:2209.01912). BaTiO₃'s 90° wall couldn't be compared, since its unstrained tetragonal phase is unstable at 0 K. PbTiO₃'s c/a is 1.086 in the main method and 1.167 in plain r²SCAN, against 1.064 at room temperature (2 and 10% more; doi:10.1107/S2052520616005114). Fe paired with an oxygen vacancy pins walls more than Nb does, as the hardening of PZT suggests (PMC5458888).", "frame": "The wall lies in the xy plane, with the domain A above it and B below, and a step moves it upwards, so that B grows. From the non-polar parent, A's cations are shifted against its anions towards +x, and B's towards −x, and at a 90° wall both towards +z as well. A row is a line of atoms along x.", "meanings": "The binding energy is how far the lowest of the wall's places lies below the defect deep in the domain that it prefers. It's about zero or negative for a defect that repels the wall. The highest climb is the largest rise from any place to a later one as the wall passes, where steps beyond those calculated are taken to have the clean barrier.", "binding_energy_eV": {"r²SCAN+rVV10": 0.011, "r²SCAN": 0.011, "PBEsol": 0.012, "LDA": 0.017, "HSE06": 0.013}, "energy_deep_in_B_less_that_deep_in_A_eV": {"r²SCAN+rVV10": 0.0, "r²SCAN": 0.0, "PBEsol": 0.0, "LDA": 0.0, "HSE06": -0.001}, "clean_wall's_barrier_eV": {"r²SCAN+rVV10": 0.321, "r²SCAN": 0.337, "PBEsol": 0.335, "LDA": 0.378, "HSE06": 0.435}, "barrier_of_the_step_through_the_defect_upwards_and_downwards_eV": {"r²SCAN+rVV10": [0.399, 0.385], "r²SCAN": [0.414, 0.4], "PBEsol": [0.409, 0.393], "LDA": [0.455, 0.436], "HSE06": [0.52, 0.502]}, "highest_climb_to_pass_the_defect_upwards_and_downwards_eV": {"r²SCAN+rVV10": [0.399, 0.398], "r²SCAN": [0.414, 0.414], "PBEsol": [0.409, 0.408], "LDA": [0.455, 0.455], "HSE06": [0.52, 0.52]}, "agreement": "Every method puts the defect's binding energy to the wall within 0.02 of zero. The methods agree on the sign of the barrier of the step through the defect, as the mean of its two directions, less the clean wall's, and span 13% of the largest value. The methods agree on the sign of the highest climb to pass the defect, in the harder direction, less the clean wall's barrier, and span 13% of the largest value.", "as_the_wall_passes": {"states": ["defect deep in A", "wall 3.9 Å below the defect", "top of band 1", "wall 0.0 Å above the defect", "top of band 2", "wall 3.9 Å above the defect", "top of band 3", "wall 7.8 Å above the defect", "defect deep in B"], "energies_eV": {"r²SCAN+rVV10": [0.0, 0.003, 0.388, -0.011, 0.388, 0.003, 0.296, -0.001, 0.0], "r²SCAN": [0.0, 0.003, 0.403, -0.011, 0.403, 0.003, 0.311, -0.001, 0.0], "PBEsol": [0.0, 0.002, 0.395, -0.013, 0.396, 0.003, 0.312, -0.001, 0.0], "LDA": [0.0, 0.002, 0.438, -0.017, 0.438, 0.002, 0.353, -0.001, 0.0], "HSE06": [0.0, 0.003, 0.506, -0.014, 0.506, 0.004, 0.401, -0.002, -0.001]}}, "in_r²SCAN+rVV10": {"clean_wall_energy_mJ_per_m2": 18, "single_domain": {"lattice_Å": {"a": 3.905, "c": 4.159}, "tensile_stress_GPa": {"a": -4.9, "c": 0.0}, "change_of_polarisation_as_the_wall_passes_by_Berry_phases_µC_per_cm2": 86.8}, "deep_in_A": {"a vacancy of Ba": {"distances_of_the_nearest_counter_ions_from_the_empty_site_Å": [2.79, 2.79, 2.79, 2.79, 2.84, 2.84]}, "furthest_move_of_a_host_atom": "Ti, by 0.11 Å"}, "deep_in_B": {"a vacancy of Ba": {"distances_of_the_nearest_counter_ions_from_the_empty_site_Å": [2.78, 2.78, 2.79, 2.79, 2.84, 2.84]}, "furthest_move_of_a_host_atom": "Ti, by 0.11 Å"}, "at_the_lowest_of_the_wall's_places": {"a vacancy of Ba": {"distances_of_the_nearest_counter_ions_from_the_empty_site_Å": [2.79, 2.79, 2.79, 2.79, 2.88, 2.88]}, "furthest_move_of_a_host_atom": "Ti, by 0.11 Å"}}, "from_the_last_filled_level_to_the_first_empty_one_on_the_k-mesh_deep_in_A_deep_in_B_and_at_the_lowest_place_eV": {"r²SCAN+rVV10": [2.49, 2.49, 2.48], "HSE06": [3.54, 3.54, 3.54], "with_the_walls_and_no_defect": {"r²SCAN+rVV10": 2.52, "HSE06": 3.63}}, "structure_in_r²SCAN+rVV10": {"about": "The atoms within 3.9 Å of the defect at the lowest of the wall's places, in Å from it.", "atoms": ["O 0.077 1.966 -1.972", "O 0.077 -1.966 -1.973", "O -0.079 -1.965 1.975", "O -0.079 1.966 1.975", "O -2.075 -0.001 -1.997", "O 2.074 0.000 1.998", "O 2.115 1.983 -0.011", "O 2.115 -1.984 -0.011", "O -2.117 1.982 0.012", "O -2.116 -1.984 0.013", "O 2.156 0.000 -1.995", "O -2.157 -0.001 1.997", "Ti 1.871 -1.912 -1.883", "Ti 1.871 1.914 -1.883", "Ti -1.872 -1.911 1.885", "Ti -1.872 1.915 1.885", "Ti -2.167 -1.923 -1.899", "Ti 2.165 -1.923 1.901", "Ti -2.167 1.929 -1.898", "Ti 2.166 1.928 1.901", "Ba -0.066 0.000 -3.848", "Ba 0.065 0.001 3.850"]}, "run_times": ["r²SCAN+rVV10 relaxation of the unit cell in our DFT code, with starts or steps proposed by the learned potential PET-MAD, and its Berry phases, 2 runs (5 atoms): 30 to 33 s each on 8 vCPUs (AMD EPYC).", "r²SCAN+rVV10 relaxations and elastic bands of a clean wall in our DFT code, with starts or steps proposed by the learned potential PET-MAD (45 atoms): 736 s on 8 vCPUs (AMD EPYC).", "r²SCAN+rVV10 single points in our DFT code, with a search for lower electronic states (45 atoms): 212 s on 8 vCPUs (AMD EPYC).", "r²SCAN+rVV10 relaxations and elastic bands of the clean wall in the defect's cell, in our DFT code, with starts or steps proposed by the learned potential PET-MAD (180 atoms): 3,442 s on 16 vCPUs (AMD EPYC).", "r²SCAN+rVV10 relaxations of the defect with the wall at one place, in our DFT code, with starts or steps proposed by the learned potential PET-MAD, 6 runs (179 atoms): 280 to 364 s each on 16 vCPUs (AMD EPYC, Intel Xeon).", "r²SCAN+rVV10 relaxations in our DFT code, where the defect's forms at the wall's places differed, from each other's: 7 s on 16 vCPUs (AMD EPYC).", "r²SCAN+rVV10 elastic bands of one step of the wall, in our DFT code, with starts or steps proposed by the learned potential PET-MAD, 3 runs (179 atoms): 778 to 1,044 s each on 16 vCPUs (AMD EPYC).", "r²SCAN+rVV10 single points in our DFT code, with a search for lower electronic states, 2 runs (179 to 180 atoms): 2,652 to 3,562 s each on 16 vCPUs (AMD EPYC 9755, Intel Xeon).", "r²SCAN single points in our DFT code, with a search for lower electronic states, 2 runs (179 to 180 atoms): 2,576 to 3,696 s each on 16 vCPUs (AMD EPYC 9755, Intel Xeon).", "PBEsol single points in our DFT code, with a search for lower electronic states, 2 runs (179 to 180 atoms): 1,084 to 1,127 s each on 16 vCPUs (AMD EPYC 9755, Intel Xeon).", "LDA single points in our DFT code, with a search for lower electronic states, 2 runs (179 to 180 atoms): 327 to 1,028 s each on 16 vCPUs (AMD EPYC, AMD EPYC 9755).", "HSE06 single points in our DFT code, with a search for lower electronic states, 2 runs (179 to 180 atoms): 205 to 370 s each on one H100."]}